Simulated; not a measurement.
{"formula": "CrCl3", "space_group": "C2/m", "property": "relaxed structure and ground state", "method": {"name": "r²SCANh", "program": "dft", "in_general": "The crystal is relaxed with density functional theory in a plane-wave PAW code, using r²SCANh, a hybrid of r²SCAN with a tenth of exact exchange, with spin. DFT starts from a learned potential's guess (PET-MAD or PET-OMat) where that lies near the starting structure, and from the starting structure too where the guess goes far. A few collinear magnetic orders are tried wherever a moment survives, and the relaxation keeps the starting symmetry unless such an order lowers it. All this is at 0 K, for perfectly ordered crystals, without zero-point energy, spin–orbit coupling, a Hubbard U or long-range dispersion forces. Here r²SCAN relaxes each crystal first and searches its magnetic orders. r²SCANh then relaxes it again on a coarser k-mesh, and its energy is corrected to the usual mesh by the change that r²SCAN shows between the two. That leaves an error of about 2 meV per atom in an insulator, and up to 20 in a metal. Where both functionals give a crystal no moments and a gap of over 0.15 eV, and r²SCAN shows that the coarser mesh displaces its structure, that is corrected in the same way.", "caveats": ["An early structure has it in P3₂12. This is the accepted one at room temperature, in C2/m."]}, "values": {"volume_Å3_per_atom": 23.55, "density_g_per_cm3": 2.79, "formation_energy_eV_per_atom": -1.583, "band_gap_eV": 3.55, "least_direct_gap_eV": 3.67, "magnetic_order": "ferromagnetic", "net_spin_moment_μB_per_formula_unit": 3.0, "largest_atomic_spin_moment_μB": 2.74}, "structure": {"cell": {"a": 6.008, "b": 10.402, "c": 6.329, "beta": 107.74}, "sites": [["Cr", "4g", 0, 0.1666, 0], ["Cl", "4i", 0.2138, 0, 0.2217], ["Cl", "8j", 0.2491, 0.3217, 0.2207]], "relaxed_in": "r²SCANh", "starting_structure": "a calculated one from the Materials Project", "before_relaxation": {"space_group": "C2/m", "cell": {"a": 6, "b": 10.383, "c": 6.29, "beta": 107.49}, "sites": [["Cr", "4g", 0, 0.1667, 0], ["Cl", "4i", 0.2135, 0, 0.2234], ["Cl", "8j", 0.2481, 0.3222, 0.2224]]}}, "notes_on_the_results": {"notes": ["Relaxed CrCl₃: space group C2/m, 8 atoms in the primitive cell, 23.55 Å³ per atom, 2.79 g/cm³", "Neighbours: Cr has 6 Cl at 2.35 Å [CrCl₆ octahedron, angles 85 to 93°]. Cl1 has 2 Cr at 2.35 Å (95° apart). Cl2 has 2 Cr at 2.35 Å (95° apart). The shortest Cr–Cr distance is 3.47 Å.", "The strongest bonds, judged by their lengths, form layers, and the shortest contact between those is Cl–Cl at 3.83 Å.", "Formation energy: −1.583 eV per atom, from antiferromagnetic bcc Cr (space group Im-3m) and Cl₂ molecules.", "Magnetism: undecided, since r²SCANh can't rank its best parallel and opposed orders. The results here are for the one that is ferromagnetic, with a net moment of 3.00 μB per formula unit (μ₀M = 0.371 T). The moments within atomic spheres, whose radii are about 0.4 of each atom's shortest bond and so grow with it, are Cr 2.74 μB. r²SCAN searched the magnetic orders from 15 collinear starts, and its best with opposed spins was then relaxed in r²SCANh, as were parallel spins. In r²SCANh it lies 0.1 meV per Cr below them, which is too little to rank them. In r²SCAN itself, the best order with opposed spins lies within 0.1 meV per Cr of parallel spins.", "r²SCAN had relaxed the crystal to 23.56 Å³ per atom.", "Band gap (r²SCANh): 3.55 eV, indirect, from the zone-boundary point k = (0, 1, 0) to a point near k = (0.15, 1, 0.36). Both edges belong to the majority spin. The least direct gap within one spin is 3.67 eV, at the zone-boundary point k = (0, 1, 0). On this structure r²SCAN's gap is 2.40 eV, and its least direct gap within one spin is 2.52 eV. Here k is in the reciprocal axes of the conventional cell."]}, "run_times": {"this_calculation": ["r²SCAN single point, 22 runs: from 4 s (8 atoms, 32 k-points, light settings) to 12 s (8 atoms, 192 k-points, spin-polarised) on 4 vCPUs (AMD EPYC), summing to 2.4 min.", "r²SCAN single point, 3 runs (spin-polarised): from 5 s (32 atoms, 12 k-points, light settings) to 12 s (16 atoms, 108 k-points) on 16 vCPUs, summing to 24 s.", "r²SCAN relaxation, 4 runs (spin-polarised): from 6 s (8 atoms, 192 k-points, 2 steps) to 16 s (8 atoms, 216 k-points, 2 steps) on 16 vCPUs, summing to 50 s.", "r²SCANh single point, 2 runs (spin-polarised): 12 s (8 atoms, 30 k-points) and 49 s (16 atoms, 15 k-points) on 16 vCPUs (AMD EPYC).", "PBEsol+U single point, 2 runs (spin-polarised): 4 s (16 atoms, 9 k-points) and 5 s (8 atoms, 18 k-points) on 4 vCPUs (AMD EPYC).", "r²SCANh single point, 2 runs (spin-polarised): 1.8 min (8 atoms, 30 k-points) and 2.6 min (16 atoms, 15 k-points) on 16 vCPUs (AMD EPYC).", "r²SCANh relaxation, 2 runs (spin-polarised, 3 steps): 21 s (8 atoms, 30 k-points) and 1.8 min (16 atoms, 15 k-points) on 16 vCPUs (AMD EPYC).", "r²SCAN single point with band energies, 3 runs (8 atoms, 192 k-points, spin-polarised): from 11 s (bands at 119 k-points) to 25 s (bands at 17 k-points) on 16 vCPUs, summing to 50 s.", "r²SCANh single point with band energies (8 atoms, 36 k-points, bands at 6 k-points, spin-polarised): 76 s on 16 vCPUs (Intel Xeon).", "Together these used 3.1 vCPU-hours."]}}